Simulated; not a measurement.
{"formula": "K2SrCeF8", "space_group": "I-4m2", "property": "band gap", "method": {"name": "HSE06, without phonons or spin–orbit coupling, but for the values that name the coupling", "program": "dft", "known_error": "In our three tests on gaps that end in an empty f level, HSE06 without spin–orbit coupling lay 0 to 1.1 eV above the measured optical gap."}, "notes": ["The change that spin–orbit coupling makes to the gap is from HSE06 made self-consistent with it.", "Coordinates of k are in the reciprocal axes of the conventional cell."], "structure": {"cell": {"a": 5.901, "c": 11.299}, "sites": [["K", "2a", 0, 0, 0], ["K", "2c", 0, 0.5, 0.25], ["Sr", "2b", 0, 0, 0.5], ["Ce", "2d", 0, 0.5, 0.75], ["F", "16j", 0.2148, 0.2692, 0.6324]], "relaxed_in": "r²SCAN", "starting_structure": "a calculated one from the Alexandria database"}, "values": {"band_gap_eV": 4.74, "gap_type": "indirect, but nearly direct", "valence_top_at": "Γ", "conduction_bottom_at": "zone-boundary point k = (0, 0, 1)", "least_direct_gap_eV": 4.77, "least_direct_gap_at": "Γ", "band_gap_with_spin_orbit_eV": 4.6, "conduction_bottom_with_spin_orbit_at": "zone-boundary point k = (0.5, 0, 0.5)", "least_direct_gap_with_spin_orbit_eV": 4.62}, "ground_state": {"method": "r²SCAN", "program": "dft", "energy_above_hull_meV_per_atom": 7, "band_gap_eV": 3.02, "magnetic_order": "none"}, "run_times": {"this_property": ["HSE06 single point with band energies (12 atoms, 32 k-points, bands at 5 k-points): 49 s on 16 vCPUs (AMD EPYC).", "r²SCAN+SOC single point with band energies (12 atoms, 32 k-points, with a search for the band edges over many further k-points): 19 s on 16 vCPUs (AMD EPYC).", "HSE06+SOC single point with band energies (12 atoms, 32 k-points, bands at 1 k-point): 2.1 min on 16 vCPUs (AMD EPYC).", "Together these used 53 vCPU-minutes."]}}